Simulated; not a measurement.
{"formula": "Y6PdBr10", "space_group": "P-1", "property": "Seebeck coefficient against doping and temperature", "of": {"carriers": "holes"}, "method": {"name": "Boltzmann equation at a constant relaxation time, on HSE06's bands with spin–orbit coupling, as our own script fitted them to its levels and r²SCAN's", "program": "The DFT code and BoltzTraP2 26.3.1", "known_error": "In our tests on 16 doped crystals with gaps under 1 eV in r²SCAN, it missed 66 measured coefficients by 20 μV/K in the median, and nine in ten by under 70. Our checks add no k-points between the lines that a note describes, so a value can occasionally be off by several times what they show, above all where many bands cross near an edge, as in a supercell."}, "notes": ["Each mass is that of one parabolic band with as many holes and the same conductivity or Seebeck coefficient. Those are of the holes alone, and count the undoped crystal's own among them.", "The values without an axis are for grains of all orientations side by side. In so low a symmetry the axes are the conductivity's principal ones, which are found anew at each doping and temperature.", "While one sign of carrier conducts, the coefficient depends on how the relaxation time changes with energy, and not on its length. The second set of values has scattering in proportion to the density of states, which in doped crystals missed measurements by more, nearly always falling short, and sometimes had the wrong sign.", "The highest power factor is sought among the dopings of 10¹⁷ to 10²¹ per cm³ that give the coefficient the carriers' own sign, and leave the Fermi level within 0.5 eV of the gap.", "Doping only moves the Fermi level in the static crystal's bands, which is crude at 10²¹ per cm³. Phonon drag and polarons are left out, and whether the crystal can be so doped or so heated isn't calculated."], "caution": "Some of these results are doubtful; see the notes after them.", "structure": {"cell": {"a": 7.213, "b": 9.058, "c": 9.062, "alpha": 108.76, "beta": 97.17, "gamma": 106.13}, "sites": [["Y", "2i", 0.0227, 0.6912, 0.9009], ["Y", "2i", 0.1254, 0.0423, 0.7455], ["Y", "2i", 0.3742, 0.1437, 0.1847], ["Pd", "1a", 0, 0, 0], ["Br", "2i", 0.0898, 0.371, 0.8206], ["Br", "2i", 0.2016, 0.7288, 0.637], ["Br", "2i", 0.2673, 0.084, 0.4645], ["Br", "2i", 0.373, 0.4702, 0.2781], ["Br", "2i", 0.4479, 0.8182, 0.0881]], "relaxed_in": "r²SCAN+rVV10", "starting_structure": "a calculated one from the Materials Project"}, "values": {"net_doping_per_cm3": [1e+18, 1e+19, 1e+20, 1e+21], "seebeck_coefficient_microvolt_per_K": {"300 K": [549, 354, 174, 42], "600 K": [602, 446, 253, 76], "900 K": [-200, 306, 295, 109]}, "seebeck_coefficient_with_scattering_by_density_of_states_microvolt_per_K": {"300 K": [460, 266, 107, -8], "600 K": [509, 374, 185, 18], "900 K": [-256, 202, 235, 54]}, "seebeck_coefficient_by_axis_microvolt_per_K": {"best conducting": {"300 K": [552, 356, 172, 36], "600 K": [617, 437, 242, 68], "900 K": [-113, 377, 286, 102]}, "second": {"300 K": [547, 351, 170, 63], "600 K": [574, 447, 256, 99], "900 K": [-276, 220, 312, 130]}, "third": {"300 K": [536, 345, 206, 26], "600 K": [589, 488, 293, 63], "900 K": [-238, 224, 301, 96]}}, "conductivity_over_relaxation_time_1e18_per_ohm_m_s": {"300 K": [0.025, 0.25, 2.3, 14], "600 K": [0.018, 0.17, 1.6, 11], "900 K": [0.11, 0.14, 1.1, 7.7]}, "conductivity_over_relaxation_time_by_axis_1e18_per_ohm_m_s": {"best conducting": {"300 K": [0.048, 0.47, 4.4, 25], "600 K": [0.033, 0.32, 3.0, 18], "900 K": [0.14, 0.24, 1.9, 13]}, "second": {"300 K": [0.019, 0.19, 1.7, 13], "600 K": [0.014, 0.13, 1.2, 9.2], "900 K": [0.12, 0.12, 0.87, 6.8]}, "third": {"300 K": [0.0079, 0.076, 0.62, 6.2], "600 K": [0.0074, 0.069, 0.67, 4.6], "900 K": [0.068, 0.072, 0.5, 3.4]}}, "undoped_seebeck_coefficient_microvolt_per_K": {"600 K": -296, "900 K": -276}, "undoped_seebeck_coefficient_with_scattering_by_density_of_states_microvolt_per_K": {"600 K": -402, "900 K": -307}, "undoped_seebeck_coefficient_by_axis_microvolt_per_K": {"best conducting": {"600 K": -306, "900 K": -272}, "second": {"600 K": -274, "900 K": -279}, "third": {"600 K": -314, "900 K": -281}}, "undoped_conductivity_over_relaxation_time_1e18_per_ohm_m_s": {"600 K": 0.0061, "900 K": 0.12}, "undoped_conductivity_over_relaxation_time_by_axis_1e18_per_ohm_m_s": {"best conducting": {"600 K": 0.0077, "900 K": 0.15}, "second": {"600 K": 0.0066, "900 K": 0.13}, "third": {"600 K": 0.004, "900 K": 0.074}}, "undoped_carriers_of_each_sign_per_cm3": {"600 K": 1.1e+17, "900 K": 2.7e+18}, "fermi_level_below_the_valence_band_top_eV": {"300 K": [-0.09, -0.03, 0.04, 0.17], "600 K": [-0.26, -0.14, -0.02, 0.14], "900 K": [-0.37, -0.28, -0.1, 0.1]}, "conductivity_mass_in_electron_masses": {"300 K": [1.1, 1.1, 1.2, 1.9], "600 K": [1.6, 1.6, 1.7, 2.7], "900 K": [2.5, 2.5, 2.6, 3.6]}, "seebeck_mass_in_electron_masses": {"300 K": [1.5, 1.6, 1.7, 1.4], "600 K": [1.6, 1.6, 1.6, 1.3], "900 K": [1.6, 1.6, 1.5, 1.3]}, "highest_power_factor_over_relaxation_time_1e10_W_per_m_K2_s": {"300 K": 7.1, "600 K": 12, "900 K": 13}, "doping_at_that_power_factor_per_cm3": {"300 K": 1e+20, "600 K": 3e+20, "900 K": 4e+20}, "seebeck_coefficient_at_that_power_factor_microvolt_per_K": {"300 K": 148, "600 K": 179, "900 K": 192}, "gap_of_these_bands_eV": 0.72}, "ground_state": {"method": "r²SCAN+rVV10", "program": "dft", "energy_above_hull_meV_per_atom": 14, "magnetic_order": "none"}, "notes_on_the_results": {"notes": ["The bands are r²SCAN's, corrected by a fit to HSE06's own levels at 36 k-points. Near the edges the fit misses a point that is left out of it by about 2 meV, on average.", "The bands have a gap of 0.72 eV, against a gap of 0.45 eV in r²SCAN with spin–orbit coupling. HSE06 was made self-consistent on a thin k-mesh, which can widen a narrow gap by about 0.05 eV.", "Within 0.3 eV of their top, the valence bands have maxima at the zone-boundary point k = (0.5, 0, 0) (one valley), at the zone-boundary point k = (0.5, 0, 0) (one valley, 0.26 eV lower) and at the zone-boundary point k = (0, 0, 0.5) (one valley, 0.28 eV lower). Here k is in the reciprocal axes of the conventional cell. Valleys with a barrier of under 15 meV between them count as one. Where two bands cross, the interpolation can make the crossing look like a valley.", "The sums count the calculated bands' states within 1.2 eV of the band edges, with BoltzTraP2's limit on the Fermi function's argument (fd._FD_XMAX) set to 60. For the second set, our script finds the mean squared velocity at each energy in bins of 0.005 meV, on up to eight randomly shifted k-meshes.", "BoltzTraP2 interpolated the bands from 1,252 k-points that symmetry leaves distinct, and misses further points near the edges by about 1 meV. The crystal's lattice planes lie up to 8.3 Å apart, so each k-point near a band edge was put on a line of 16 across the zone, at right angles to those planes. As a check, the sums were repeated with lines of half as many, and with a Fourier series that is smoother from one line to the next, each time with other random shifts. That changes the given tables of Seebeck coefficients and conductivities by 3% or less, with a coefficient's size taken as at least 86 μV/K and at most 500.", "The undoped crystal's own electrons and holes change the coefficient by 10 μV/K or more up to 10¹⁸ per cm³ at 600 K and up to 10¹⁹ at 900 K, and the second set's often at heavier doping and lower temperature too. Those values, of which some even have their sign reversed, hang on the gap, and on giving electrons and holes the same relaxation time.", "The undoped values hang on the gap, and the coefficient above all on the assumption that electrons and holes have the same relaxation time. At 300 K so few carriers cross the gap that they aren't given.", "The remaining notes are on the crystal's structure and ground state.", "In r²SCAN+rVV10, a gap as narrow as this crystal's is often half the real one, or less."]}, "run_times": {"this_property": ["r²SCAN single point, 2 runs (17 atoms): 11 s (36 k-points) and 14 s (80 k-points) on 16 vCPUs (AMD EPYC).", "r²SCAN single point with band energies, 3 runs (17 atoms, 48 k-points): from 14 s (bands at 15 k-points) to 25 s (bands at 155 k-points) on 16 vCPUs (AMD EPYC), summing to 56 s.", "r²SCAN+SOC single point with band energies, 8 runs (17 atoms, 36 k-points): from 21 s (bands at 6 k-points) to 2.7 min (bands at 86 k-points) on 16 vCPUs (Intel Xeon), summing to 11 min.", "Gaussian-process model of a hybrid's correction to the bands, 3 runs: 2 to 3 s each on 4 vCPUs (Intel Xeon), summing to 7 s.", "HSE06+SOC single point with band energies, 2 runs (17 atoms, 8 k-points, light settings): 2.5 min (bands at 12 k-points) and 3.1 min (bands at 18 k-points) on 32 vCPUs (Intel Xeon).", "r²SCAN+SOC single point with band energies, 9 runs (17 atoms, 36 k-points): from 96 s to 4.0 min (both of those: bands at 92 k-points) on 16 vCPUs (Intel Xeon), summing to 23 min.", "BoltzTraP2, band interpolation and Boltzmann transport, 3 runs (17 atoms, 8 bands): from 9 s to 9 s (both of those: 1,252 irreducible k-points) on 4 vCPUs (AMD EPYC), summing to 27 s.", "BoltzTraP2, band interpolation and search for valleys (17 atoms, 8 bands, 432 irreducible k-points): 3 s on 4 vCPUs (AMD EPYC).", "Together these used 13 vCPU-hours."]}}